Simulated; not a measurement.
{"formula": "Sr3Th2PuAs6", "space_group": "C2/m", "property": "orbital make-up of the electronic states", "method": {"name": "r²SCAN+rVV10, with Löwdin's projections of the states", "program": "our DFT code", "known_error": "In our tests on 61 crystals, our DFT code and VASP agreed within 0.05 eV on a centre and 1 point on a share nine times in ten, but another choice of orbitals often changes a share by 10 to 60% of itself, and typically moves a centre by 0.1 eV, or by 0.3 for an early metal's d and 0.7 for a metal's p."}, "notes": ["Our DFT code projects the states on free atoms' orbitals, made orthogonal by Löwdin's method, and our own script averages over energy, so counts and shares are approximate.", "A shell's centre is the mean energy of the middle 80% of its filled states, over all its element's atoms, and its marks are the means around their 10% and 90% points. Its count includes its share of the bonds, so a formally empty shell has one too.", "Energies are from the valence-band top, and states are counted down to −12 eV, or −17 for Th 6d, Pu 6d, As 4s and As 4p. A shell may have gaps between its marks, so its centre is a mean and needn't be a level. Weight in a distant band can pull a mark far out, and the centre too.", "In reality the 5f states of Pu are much changed by spin–orbit coupling and by correlation, which are left out, so their figures are only a rough guide.", "The shares of the highest filled and the lowest empty state are means over any states that are degenerate with them. Those within 0.3 eV can differ, since a flatter band nearby can outweigh that state.", "In reality the 5f states of Th and Pu are much changed by spin–orbit coupling and by correlation, which are left out, so their figures are only a rough guide.", "The rest of the states lies in shells that aren't named, such as most elements' outer s, or in no orbital, as between the atoms. Most metals' empty p shells aren't projected on, so their neighbours' counts and shares take in part of that weight.", "The empty d shell of Sr is projected on for the shares, and not for the counts.", "The d shells of Sr, Th and Pu are wide enough to take in part of the neighbours' states, so their weight in the filled states can be too high.", "The f shell of Th is empty in the free atom, so its count is mixed in from other states, and its weight in the filled states depends much on the projection.", "r²SCAN puts the empty f levels of Th too low, so their share of the lowest empty states can be too high.", "These states are calculated without spin–orbit coupling, which would split Th 5f and Th 6d.", "The remaining notes are on the crystal's structure and ground state.", "A partly filled 5f shell has several states in r²SCAN, and a calculation can end in one that is up to 0.1 eV per atom above the lowest, with another gap and another ranking of the magnetic orders.", "r²SCAN+rVV10 can choose the wrong magnetic order, or give one to a crystal that really has none."], "caution": "The crystal's structure or ground state is in some doubt; see the notes after the results.", "structure": {"cell": {"a": 7.475, "b": 12.963, "c": 7.567, "beta": 109.28}, "sites": [["Sr", "2a", 0, 0, 0], ["Sr", "4g", 0, 0.3327, 0], ["Th", "4h", 0, 0.1665, 0.5], ["Pu", "2d", 0, 0.5, 0.5], ["As", "4i", 0.2473, 0, 0.7249], ["As", "8j", 0.2389, 0.3358, 0.7252]], "relaxed_in": "r²SCAN+rVV10", "starting_structure": "a calculated one from the Alexandria database"}, "values": {"filled_shells": {"Th 6d": {"electrons_per_atom": 2.4, "centre_eV": null, "lower_mark_eV": null, "upper_mark_eV": -0.9}, "Th 5f": {"electrons_per_atom": 0.5, "centre_eV": -0.91, "lower_mark_eV": -4.0, "upper_mark_eV": -0.3}, "Pu 6d": {"electrons_per_atom": 2.4, "centre_eV": null, "lower_mark_eV": null, "upper_mark_eV": -1.0}, "Pu 5f": {"electrons_per_atom": 5.1, "centre_eV": -1.4, "lower_mark_eV": -2.0, "upper_mark_eV": -0.4}, "As 4s": {"electrons_per_atom": 1.6, "centre_eV": -9.45, "lower_mark_eV": -9.9, "upper_mark_eV": -8.6}, "As 4p": {"electrons_per_atom": 4.1, "centre_eV": -1.41, "lower_mark_eV": -2.7, "upper_mark_eV": -0.5}}, "shares_within_0.3_eV_of_the_valence_band_top_percent": {"As 4p": 56, "Pu 5f": 23, "Th 5f": 9, "Sr 4d": 6, "Th 6d": 3, "Pu 6d": 1, "the rest": 2}, "shares_within_0.3_eV_of_the_conduction_band_bottom_percent": {"Pu 5f": 70, "As 4p": 15, "Sr 4d": 5, "Th 6d": 4, "Th 5f": 3, "the rest": 1}, "shares_of_the_highest_filled_state_percent": {"Pu 5f": 57, "As 4p": 34, "Th 5f": 8, "the rest": 1}, "shares_of_the_lowest_empty_state_percent": {"Pu 5f": 86, "As 4p": 6, "Th 6d": 3, "Sr 4d": 2, "Th 5f": 2, "the rest": 1}}, "ground_state": {"method": "r²SCAN+rVV10", "program": "our DFT code", "energy_above_hull_meV_per_atom": 6, "magnetic_order": "antiferromagnetic"}, "notes_on_the_results": {"notes": ["Part of Th 6d lies far down, among the s bands, which pull its lower mark down to −8.9 eV, and can pull its centre too, which comes out at −2.44 eV, so neither is given as a value.", "Part of Pu 6d lies far down, among the s bands, which pull its lower mark down to −9.5 eV, and can pull its centre too, which comes out at −2.95 eV, so neither is given as a value.", "The remaining notes are on the crystal's structure and ground state.", "The ground state's moments on plutonium are the spins alone, without the orbital moments that spin–orbit coupling brings. The real moments on plutonium, and their order, may be quite different, or they may vanish.", "The ground state's band edges weren't searched for again with spin–orbit coupling, so its gap with that may be too wide.", "In r²SCAN+rVV10, a gap as narrow as this crystal's is often half the real one, or less."]}, "run_times": {"this_property": ["Our DFT code, r²SCAN+rVV10 single point with density of states, 2 runs (24 atoms, 48 k-points, 320-point k-mesh for the density of states, spin-polarised): 19 to 23 min each on 16 vCPUs (Intel Xeon).", "Of these, the runs added for the analysis of the shells (methods run: r²SCAN+rVV10) used 5.0 vCPU-hours.", "Of these, the runs added for the analysis of the band edges (methods run: r²SCAN+rVV10) used 6.2 vCPU-hours.", "A calculation may also rest on runs that weren't added for it."]}}